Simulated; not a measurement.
{"formula": "ScHf3Te8", "space_group": "R-3m", "property": "relaxed structure and formation energy", "method": {"name": "r²SCAN+rVV10", "program": "dft", "known_error": "On layered crystals in our tests, it missed measured formation enthalpies by 0.08 eV per atom and volumes by 1.9% on average. Its competing phases and elements may have used any of our builds. Put on one zero, their energies agreed within 0.13 meV per atom in nine of ten, but about one magnetic run in fifty ended in another state."}, "notes": ["A learned potential took the relaxation's first steps, and DFT finished it. No distortion of lower symmetry was looked for, except any that an order of spins or orbitals brings, so the crystal may be unstable against one.", "The values with spin–orbit coupling rest on a further run, with no atom moved. All the others leave it out.", "The hull is built from a list of measured and predicted phases of these elements, in the same method. Most of those were relaxed by a learned potential and then loosely by DFT, which in a few left the potential's cell as it was.", "In our tests the cohesive energies of 22 transition metals missed by 0.4 eV per atom on average, and a compound carries its elements' errors in proportion.", "The states at the Fermi level are averaged over about 0.1 eV.", "A label such as Te1 counts that element's sites, in the structure's order.", "The formation energy is relative to hcp Sc (ferromagnetic in r²SCAN+rVV10, unlike the real metal; the moments lower that metal by about 40 meV per Sc atom), hcp Hf and trigonal Te.", "Our list of phases has no other structure of this formula, so none was compared."], "structure": {"cell": {"a": 7.94, "c": 20.739}, "sites": [["Sc", "3a", 0, 0, 0], ["Hf", "9e", 0.5, 0, 0], ["Te", "6c", 0, 0, 0.2486], ["Te", "18h", 0.1651, 0.8349, 0.5824]], "relaxed_in": "r²SCAN+rVV10", "before_relaxation": {"source": "a calculated one from the Alexandria database", "space_group": "C2/m", "cell": {"a": 13.736, "b": 7.938, "c": 8.716, "beta": 122.29}, "sites": [["Sc", "2a", 0, 0, 0], ["Hf", "2b", 0, 0.5, 0], ["Hf", "4e", 0.25, 0.25, 0], ["Te", "4i", 0.2502, 0, 0.2413], ["Te", "4i", 0.251, 0, 0.7577], ["Te", "8j", 0.0023, 0.2525, 0.7588]]}}, "values": {"formation_energy_eV_per_atom": -1.014, "energy_above_hull_meV_per_atom": 23, "cohesive_energy_eV_per_atom": 4.71, "band_gap_eV": 0.0, "states_at_fermi_level_per_eV_per_atom": 0.22, "unenhanced_sommerfeld_coefficient_mJ_per_K2_per_mol_of_atoms": 0.51, "density_g_per_cm3": 7.04, "volume_Å3_per_atom": 31.45, "magnetic_order": "none", "formation_energy_with_spin_orbit_eV_per_atom": -1.018, "band_gap_with_spin_orbit_eV": 0.0, "states_at_fermi_level_with_spin_orbit_per_eV_per_atom": 0.2, "dimensions_of_bonding": 2, "is_polar": false, "nearest_neighbours_Å": {"Hf–Te": 2.87, "Sc–Te": 2.9}, "neighbours": {"Sc": "6 Te at 2.90 Å [ScTe₆ octahedron]", "Hf": "6 Te (4 at 2.87 and 2 at 2.89 Å) [HfTe₆ octahedron, angles 86 to 94°]", "Te1": "3 Hf at 2.89 Å", "Te2": "2 Hf at 2.87 Å and 1 Sc at 2.90 Å"}, "shortest_distances_of_other_pairs_Å": {"Sc–Hf": 3.97, "Hf–Hf": 3.97}, "lowest_mixture_of_other_formulas": [{"formula": "HfTe2", "space_group": "P-3m1", "share_of_atoms": 0.708, "formation_energy_eV_per_atom": -0.981, "structure_is_from": "the Materials Project"}, {"formula": "Sc2Te3", "space_group": "Fddd", "share_of_atoms": 0.208, "formation_energy_eV_per_atom": -1.442, "structure_is_from": "the Materials Project"}, {"formula": "HfTe5", "space_group": "Cmcm", "share_of_atoms": 0.083, "formation_energy_eV_per_atom": -0.503, "structure_is_from": "the Materials Project"}], "energy_above_that_mixture_meV_per_atom": 23}, "notes_on_the_results": {"notes": ["The crystal's relaxation began in space group C2/m with 12 atoms in the primitive cell, and ended within 0.03 Å of the higher symmetry of space group R-3m.", "Through its 6 Te, Sc shares edges with 6 Hf. Through its 6 Te, Hf shares edges with 2 Sc and 4 Hf.", "The strongest bonds, judged by their lengths, form layers, and the shortest contact between those is Te–Te at 4.10 Å.", "No lower state came from starting with parallel spins."]}, "run_times": {"relaxation_and_ground_state": ["The learned potential PET-MAD, first guess at the structure, which DFT may not use (12 atoms): 14 s on 4 vCPUs (Intel Xeon).", "r²SCAN+rVV10 single point (12 atoms, 3×3×3 k-mesh, spin-polarised): 25 s on 4 vCPUs (Intel Xeon).", "r²SCAN+rVV10 single point, 3 runs (12 atoms, 100 k-points, light settings): from 10 s to 17 s (spin-polarised) on 16 vCPUs, summing to 41 s.", "r²SCAN+rVV10 relaxation, 2 runs (12 atoms): 27 s (240 k-points, 4 steps) and 36 s (120 k-points, 7 steps) on 16 vCPUs.", "r²SCAN+rVV10 single point with band energies (12 atoms, 5×5×5 k-mesh, bands at 164 k-points): 25 s on 16 vCPUs (AMD EPYC).", "r²SCAN+rVV10 single point with density of states (12 atoms, 60 k-points, 480-point k-mesh for the density of states): 15 s on 16 vCPUs (AMD EPYC).", "r²SCAN+rVV10+SOC single point with density of states (12 atoms, 60 k-points, 480-point k-mesh for the density of states): 80 s on 16 vCPUs (Intel Xeon).", "Together these used 62 vCPU-minutes."]}}